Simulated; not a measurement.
{"formula": "La4SbAs2P", "space_group": "P2/m", "property": "orbital make-up of the electronic states", "method": {"name": "r²SCAN+rVV10, with Löwdin's projections of the states", "program": "our DFT code", "known_error": "In our tests on 61 crystals, our DFT code and VASP agreed within 0.05 eV on a centre and 1 point on a share nine times in ten, but another choice of orbitals often changes a share by 10 to 60% of itself, and typically moves a centre by 0.1 eV, or by 0.3 for an early metal's d and 0.7 for a metal's p."}, "notes": ["Our DFT code projects the states on free atoms' orbitals, made orthogonal by Löwdin's method, and our own script averages over energy, so counts and shares are approximate.", "A shell's centre is the mean energy of the middle 80% of its filled states, over all its element's atoms, and its marks are the means around their 10% and 90% points. Its count includes its share of the bonds, so a formally empty shell has one too.", "Energies are from the Fermi level, and states are counted down to −12 eV, or −17 for La 5d, Sb 5s, Sb 5p, As 4s, As 4p and P 3p. A shell may have gaps between its marks, so its centre is a mean and needn't be a level. Weight in a distant band can pull a mark far out, and the centre too.", "Densities of states are of both spins, and are converged to about 5%, except beside narrow peaks and in dips. Those at the Fermi level are averaged over about 0.1 eV, so beside a steep edge they take in its tail.", "The rest of the states lies in shells that aren't named, such as most elements' outer s, or in no orbital, as between the atoms. Most metals' empty p shells aren't projected on, so their neighbours' counts and shares take in part of that weight.", "The d shell of La is wide enough to take in part of the neighbours' states, so its weight in the filled states and at the Fermi level can be too high.", "The f shell of La is empty in the free atom, so its count is mixed in from other states, and its weight in the filled states and at the Fermi level depends much on the projection.", "These states are calculated without spin–orbit coupling, which would split Sb 5p."], "caution": "The crystal's structure or ground state is in some doubt; see the notes after the results.", "values": {"filled_shells": {"La 5d": {"electrons_per_atom": 1.9, "centre_eV": null, "lower_mark_eV": null, "upper_mark_eV": -0.9}, "La 4f": {"electrons_per_atom": 0.2, "centre_eV": -1.18, "lower_mark_eV": -4.0, "upper_mark_eV": -0.5}, "Sb 5s": {"electrons_per_atom": 1.5, "centre_eV": -8.3, "lower_mark_eV": -8.7, "upper_mark_eV": -8.0}, "Sb 5p": {"electrons_per_atom": 3.8, "centre_eV": -1.51, "lower_mark_eV": -3.8, "upper_mark_eV": -0.7}, "As 4s": {"electrons_per_atom": 1.6, "centre_eV": -9.65, "lower_mark_eV": -10.2, "upper_mark_eV": -9.2}, "As 4p": {"electrons_per_atom": 3.9, "centre_eV": -1.66, "lower_mark_eV": -3.3, "upper_mark_eV": -0.8}, "P 3p": {"electrons_per_atom": 4.0, "centre_eV": -1.61, "lower_mark_eV": -2.7, "upper_mark_eV": -0.8}}, "states_at_the_fermi_level_per_eV_per_atom": 0.033, "mean_states_per_eV_per_atom_in_ranges_from_the_fermi_level": {"−1.5 to 0 eV": 0.92, "−0.3 to 0 eV": 0.072, "0 to 0.3 eV": 0.044, "0 to 1.5 eV": 0.24}, "shares_at_the_fermi_level_percent": {"La 5d": 37, "As 4p": 22, "Sb 5p": 18, "La 4f": 12, "P 3p": 9, "the rest": 2}, "states_at_the_fermi_level_per_eV_per_atom_of_its_element": {"La 5d": 0.024, "La 4f": 0.008, "Sb 5s": 0.0, "Sb 5p": 0.047, "As 4s": 0.0, "As 4p": 0.029, "P 3p": 0.023}}, "structure": {"cell": {"a": 7.636, "b": 4.404, "c": 7.649, "beta": 109.43}, "sites": [["La", "2m", 0.2511, 0, 0.7418], ["La", "2n", 0.2577, 0.5, 0.2615], ["Sb", "1a", 0, 0, 0], ["As", "1e", 0.5, 0.5, 0], ["As", "1g", 0.5, 0, 0.5], ["P", "1f", 0, 0.5, 0.5]], "relaxed_in": "r²SCAN+rVV10", "starting_structure": "a calculated one from the Alexandria database"}, "ground_state": {"method": "r²SCAN+rVV10", "program": "our DFT code", "energy_above_hull_meV_per_atom": 34, "magnetic_order": "none"}, "notes_on_the_results": {"notes": ["Part of La 5d lies far down, among the s bands, which pull its lower mark down to −8.2 eV, and can pull its centre too, which comes out at −2.19 eV, so neither is given as a value.", "Within 1.5 eV of the Fermi level the density of states, per eV and atom and averaged over about 0.1 eV, is highest (2.22) at −1.45 eV. It stays above half of that from −1.88 to −0.88 eV, which reaches beyond those 1.5 eV. Within 1.5 eV of the Fermi level it is lowest (0.022) at +0.05 eV.", "The remaining notes are on the crystal's structure and ground state.", "The ground state's bands, in r²SCAN+rVV10, touch or overlap only slightly, and that functional can close a real gap."]}, "run_times": {"this_property": ["Our DFT code, r²SCAN+rVV10 single point with density of states (8 atoms, 200 k-points, 1,215-point k-mesh for the density of states): 34 s on 16 vCPUs (AMD EPYC)."]}}